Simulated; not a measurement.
{"formula": "CoAlO3", "space_group": "R-3", "property": "band gap under pressure", "method": {"name": "r²SCAN+U (U = 2.3 eV on Co), from cells of slightly less and more volume with the shape and atoms relaxed, at 0 K", "program": "dft", "known_error": "In our tests of r²SCAN on nine mostly stiff crystals without moments, the gap's dE/d ln V was on average 1.0 eV from the measured one and its dE/dP 7 meV per GPa, though a soft crystal's error per GPa can be many times that."}, "notes": ["The remaining notes are on the crystal's structure and ground state.", "In a compound of low-spin Fe, Co or Ni without moments, the gap in r²SCAN+U can be too wide as well as too narrow."], "values": {"gap_slope_with_pressure_meV_per_GPa": 8.5, "gap_slope_with_log_volume_eV": -2.22, "least_direct_gap_slope_with_log_volume_eV": -2.16, "hydrostatic_bulk_modulus_GPa": 263}, "structure": {"cell": {"a": 4.777, "c": 12.961}, "sites": [["Co", "6c", 0, 0, 0.1556], ["Al", "6c", 0, 0, 0.3537], ["O", "18f", 0.0008, 0.3048, 0.251]], "relaxed_in": "r²SCAN+U (U = 2.3 eV on Co)", "starting_structure": "a calculated one from the Materials Project"}, "ground_state": {"method": "r²SCAN+U", "program": "dft", "energy_above_hull_meV_per_atom": 48, "band_gap_eV": 3.12, "magnetic_order": "none"}, "notes_on_the_results": {"notes": ["With 2% less and more volume (steps of 0.02 in ln V), and the shape and atoms relaxed, the pressure changes by +5.48 and −5.03 GPa, which is a bulk modulus of 263 GPa. Each 1% of volume changes a by 0.32% and c by 0.36%.", "The r²SCAN+U gap changes by +44 meV when squeezed and by −45 meV when stretched, so dE/d ln V is −2.22 eV and dE/dP is 8.5 meV per GPa.", "The least direct gap changes by +43 meV when squeezed and by −43 meV when stretched, so its dE/d ln V is −2.16 eV and its dE/dP is 8.2 meV per GPa."]}, "run_times": {"this_property": ["r²SCAN+U relaxation in a fixed cell, 5 runs (10 atoms, 448 k-points): from 7 s to 10 s (both of those: 4 steps) on 16 vCPUs (AMD EPYC), summing to 45 s.", "r²SCAN+U single point with band energies, 3 runs (10 atoms, 448 k-points): from 15 s (bands at 44 k-points) to 16 s (bands at 45 k-points) on 4 vCPUs (AMD EPYC), summing to 46 s.", "Together these used 15 vCPU-minutes."]}}